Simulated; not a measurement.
{"formula": "UHf2S6", "space_group": "C2/m", "property": "band gap", "method": {"name": "HSE06, without phonons or spin–orbit coupling", "program": "dft", "known_error": "We have no test on such magnets, and in our tests on four magnetic dioxides of actinides HSE06 missed the measured gap by 0.3 eV on average."}, "notes": ["The least direct gap is taken within one spin.", "HSE06 with spin–orbit coupling isn't set up here for magnets.", "Spin–orbit coupling, which is left out, splits a partly filled f shell, and may change this gap markedly.", "Coordinates of k are in the reciprocal axes of the conventional cell.", "The remaining notes are on the crystal's structure and ground state.", "A partly filled 5f shell has several states in r²SCAN, and a calculation can end in one that is up to 0.1 eV per atom above the lowest, with another gap and another ranking of the magnetic orders.", "The ground state's moments on uranium are the spins alone, without the orbital moments that spin–orbit coupling brings. The real moments on uranium, and their order, may be quite different, or they may vanish.", "r²SCAN puts the filled 5f levels of uranium too high and the empty ones too low, which can close a gap, and then makes its magnetic order unreliable.", "r²SCAN+rVV10 can give a metal moments that are too large, or that the real one lacks, and can choose the wrong order."], "caution": "Some of these results are doubtful; see the notes after them.", "values": {"band_gap_eV": 1.67, "gap_type": "indirect", "valence_top_at": "Γ", "conduction_bottom_at": "zone-boundary point k = (1, 0, 0)", "least_direct_gap_eV": 1.77, "least_direct_gap_at": "Γ", "band_gap_with_spin_orbit_eV": null}, "structure": {"cell": {"a": 16.04, "b": 3.757, "c": 7.372, "beta": 100.94}, "sites": [["U", "2a", 0, 0, 0], ["Hf", "4i", 0.3294, 0, 0.6578], ["S", "4i", 0.1707, 0, 0.1058], ["S", "4i", 0.1691, 0, 0.5792], ["S", "4i", 0.4905, 0, 0.7393]], "relaxed_in": "r²SCAN+rVV10", "starting_structure": "a calculated one from the Alexandria database"}, "ground_state": {"method": "r²SCAN+rVV10", "program": "dft", "energy_above_hull_meV_per_atom": 66, "band_gap_eV": 0.0, "band_gap_with_spin_orbit_eV": 0.0, "magnetic_order": "ferromagnetic", "kind_of_order_is_decided_in_this_method": false}, "notes_on_the_results": {"notes": ["Both edges belong to the majority spin.", "HSE06's state is the lower of two that were found with the d or f orbitals filled differently, by 4 meV per atom.", "The structure was relaxed as a metal's, since r²SCAN+rVV10 leaves it no gap.", "The remaining notes are on the crystal's structure and ground state.", "The magnetic order is undecided, since the lowest states are too close to rank with confidence."]}, "run_times": {"this_property": ["HSE06 single point with band energies, 2 runs (9 atoms, 80 k-points, bands at 9 k-points, spin-polarised): 13 to 21 min each on 16 vCPUs (Intel Xeon).", "PBEsol+U single point, 2 runs (9 atoms, 15 k-points, spin-polarised): 11 to 85 s each on 4 vCPUs (Intel Xeon).", "PBEsol+U search for the lowest filling of the orbitals (9 atoms, 15 k-points, spin-polarised, light settings): 2.5 min on 4 vCPUs (Intel Xeon).", "Together these used 9.2 vCPU-hours."]}}